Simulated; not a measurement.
{"formula": "Na2NpF6", "space_group": "P321", "property": "orbital make-up of the electronic states", "method": {"name": "r²SCAN+U (U = 1 eV on Np), with Löwdin's projections of the states", "program": "dft", "known_error": "We haven't tested it with a U on an f shell, and without a U another choice of orbitals often changes a share by 10 to 60% of itself, and typically moves a centre by 0.1 eV, or by 0.3 for an early metal's d and 0.7 for a metal's p."}, "notes": ["The DFT code projects the states on free atoms' orbitals, made orthogonal by Löwdin's method, and our own script averages over energy, so counts and shares are approximate.", "A shell's centre is the mean energy of the middle 80% of its filled states, over all its element's atoms, and its marks are the means around their 10% and 90% points. Its count includes its share of the bonds, so a formally empty shell has one too.", "What a shell has below the lowest energy that is counted, as in the 2s bands of N, O and F, is left out, so its count can be short.", "Energies are from the valence-band top, and states are counted down to −12 eV. A shell may have gaps between its marks, so its centre is a mean and needn't be a level. Weight in a distant band can pull a mark far out, and the centre too.", "The U lowers the filled states of the shell that it acts on and raises the empty ones, so these figures depend on its size.", "In reality the 5f states of Np are much changed by spin–orbit coupling and by correlation, which are left out, so their figures are only a rough guide.", "The shares of the highest filled and the lowest empty state are means over any states that are degenerate with them. Those within 0.3 eV can differ, since a flatter band nearby can outweigh that state.", "The rest of the states lies in shells that aren't named, such as most elements' outer s, or in no orbital, as between the atoms. Most metals' empty p shells aren't projected on, so their neighbours' counts and shares take in part of that weight.", "The d shell of Np is wide enough to take in part of the neighbours' states, so its weight in the filled states can be too high.", "The remaining notes are on the crystal's structure and ground state.", "The ground state's moments on neptunium are the spins alone, without the orbital moments that spin–orbit coupling brings. The real moments on neptunium, and their order, may be quite different, or they may vanish.", "r²SCAN+U can choose the wrong magnetic order, or give one to a crystal that really has none."], "caution": "The crystal's structure or ground state is in some doubt; see the notes after the results.", "values": {"filled_shells": {"Np 6d": {"electrons_per_atom": 1.2, "centre_eV": -4.26, "lower_mark_eV": -4.9, "upper_mark_eV": -2.7}, "Np 5f": {"electrons_per_atom": 3.5, "centre_eV": -0.7, "lower_mark_eV": -3.6, "upper_mark_eV": 0.0}, "F 2p": {"electrons_per_atom": 5.6, "centre_eV": -3.06, "lower_mark_eV": -4.6, "upper_mark_eV": -2.0}}, "shares_within_0.3_eV_of_the_valence_band_top_percent": {"Np 5f": 85, "F 2p": 14, "the rest": 1}, "shares_within_0.3_eV_of_the_conduction_band_bottom_percent": {"Np 5f": 93, "F 2p": 5, "Np 6d": 1, "the rest": 1}, "shares_of_the_highest_filled_state_percent": {"Np 5f": 82, "F 2p": 17, "the rest": 1}, "shares_of_the_lowest_empty_state_percent": {"Np 5f": 94, "F 2p": 5, "the rest": 1}}, "structure": {"cell": {"a": 5.926, "c": 3.7}, "sites": [["Na", "2d", "1/3", "2/3", 0.4445], ["Np", "1a", 0, 0, 0], ["F", "3e", 0.6241, 0, 0], ["F", "3f", 0.2498, 0, 0.5]], "relaxed_in": "r²SCAN+U (U = 1 eV on Np)", "starting_structure": "a calculated one from the Alexandria database"}, "ground_state": {"method": "r²SCAN+U", "program": "dft", "energy_above_hull_meV_per_atom": 0, "magnetic_order": "antiferromagnetic"}, "notes_on_the_results": {"notes": ["The remaining notes are on the crystal's structure and ground state.", "An order of the f orbitals strains the crystal by up to 0.8% and shifts atoms by up to 0.03 Å, which is averaged out in the structure that is given.", "The electrons with a U may settle in several states, and this is the lowest that a search found in this cell."]}, "run_times": {"this_property": ["r²SCAN+U single point with density of states (18 atoms, 6×6×6 k-mesh, 12×12×12 k-mesh for the density of states, spin-polarised): 6.9 min on 16 vCPUs (Intel Xeon)."]}}